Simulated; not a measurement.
{"property": "adsorption energy", "adsorbate": "N2H4", "adsorbate_name": "hydrazine", "adsorbate_formula": "H4N2", "surface": "bare θ-TaN(0001), ending in Ta", "definition": "The energy of the slab with one adsorbate, less those of the relaxed clean slab and the free adsorbate, so that a negative one means binding. It has no zero-point, thermal or spin–orbit term.", "method": "Plane-wave PAW DFT, with a dipole correction and Gaussian smearing of 0.2 eV, extrapolated to none. r²SCAN+rVV10 relaxed the slabs at a cutoff of 570 eV with a shifted 2×2 mesh, and their energies are single points with a shifted 3×3 mesh. rev-vdW-DF2, vdW-DF2 and RPBE each relaxed the lowest structure and its references again, with no search of its own (so a looser form may be lower in it) and with the slab scaled to its own lattice, at 510 eV (570 for vdW-DF2). The free adsorbate is in a box, at Γ with 0.01 eV of smearing. The DFT code's cutoffs are the middle of a smooth edge, and its single points have its search for lower electronic states. The slab's runs have no spin.", "slab": "The slab was cut from the bulk crystal, with 7 atomic layers, and Ta outermost on both sides. The lowest 3 are held at the bulk's places. Its cell has 48 Ta and 36 N, and one adsorbate on one side, which is 1.12 per nm².", "search": "The learned potential PET-MAD with D3 and another learned potential proposed poses from 208 starts and 48 further moves. DFT took a few steps in 10 trials, and went on to relax 5. The search was for the whole molecule, and didn't look for its reactions, whose products may lie much lower. Starts were put in contact, so a barrier may lie between the gas and a structure here.", "known_errors": "Against 5 measured energies of small molecules on RuO₂, IrO₂ and TiN, r²SCAN+rVV10 failed our check. It missed them by 0.47 eV on average (41% of their mean), mostly binding too strongly. The other methods' errors in the energies were 31% in rev-vdW-DF2, 17% in vdW-DF2 and 36% in RPBE. Against the RPA on its own structures, on Cu, Ru, Mo and TiN, r²SCAN+rVV10 bound molecules more strongly by 0.42 eV on average (44%, in 38 cases), and atoms and radicals by 0.45 eV (12%, in 17). rev-vdW-DF2 did so by 21% and 13%. In 70 random cases, two searches that were at least as thorough as this one differed by over 0.05 eV in five (by up to 1.2 eV, or about 50%), and in a sixth only one of them found a minimum with the molecule whole. So a lower structure is missed in a few per cent or more. In 25 cases, 1.3 to 2 times the area moved the energy by 0.02 eV on average (1%), and 0.19 at most. On ten metallic faces two more held layers moved CO's and O's energies by 0.06 eV on average (2%), and by 0.13 at most.", "notes": ["θ-TaN has the structure of WC, and isn't the usual hexagonal phase, ε. Barrier films are mostly cubic or amorphous.", "The energies here count from a higher, metastable form."], "adsorption_energy_eV": {"r²SCAN+rVV10": -2.07, "rev-vdW-DF2": -1.86, "vdW-DF2": -1.41, "RPBE": -1.12}, "agreement": "The 4 functionals agree on the sign. They span 0.95 eV, or 46% of r²SCAN+rVV10's value.", "lower_product_from_another_start": {"about": "So in r²SCAN+rVV10 the whole adsorbate is at best metastable. The barrier to this wasn't calculated and may be high, and other products may lie lower.", "binding": "It is split into 2 × NH2 (bonded to the surface's Ta). Within the adsorbate 1 N–N bond opened.", "energy_from_the_same_zero_eV": {"r²SCAN+rVV10": -6.16, "rev-vdW-DF2": -5.56, "vdW-DF2": -4.94, "RPBE": -4.51}}, "log10_of_the_desorption_rate_per_s": {"about": "Only an estimate, which takes the binding energy for the barrier. Its prefactor of 1e15 per second is assumed, and could be off by two or three powers of ten. Each 0.1 eV of error in the energy is about another, and r²SCAN+rVV10 mostly binds too strongly, so the true rate is probably higher, and may lie outside the range. A reaction may come first.", "150 °C": {"r²SCAN+rVV10": -10, "range_over_the_functionals": [-10, 2]}, "300 °C": {"r²SCAN+rVV10": -3, "range_over_the_functionals": [-3, 5]}}, "in_r²SCAN+rVV10": {"geometry": {"about": "A bond here is a distance within 0.4 Å of the sum of two covalent radii, or 0.3 Å with H.", "binding": "2 of its N are each bonded to 1 Ta of the surface.", "bonds_to_the_surface": {"adsorbate N (which had bonds to 2 H and 1 N) to surface Ta (which had 3 N among its neighbours)": {"ang": [2.3, 2.32], "bond_index_ICOBI": [0.41, 0.4]}}, "height_of_its_lowest_N_over_the_outermost_Ta_ang": 2.24, "its_most_changed_bonds_free_and_adsorbed_ang": {"N–N": [[1.434, 1.468]], "N–H": [[1.011, 1.021], [1.011, 1.021], [1.015, 1.021], [1.015, 1.02]]}, "largest_move_in_the_slab_but_for_H_ang": {"Ta": 0.08}, "shortest_distance_to_its_periodic_images_ang": 7.67}, "parts_of_the_energy_eV": {"straining_the_slab": 0.14, "straining_the_adsorbate": 0.3, "joining_the_two_in_those_shapes": -2.51}, "rVV10's_term_within_the_whole_eV": -0.3, "bader_charges_e": {"net_on_the_adsorbate's_atoms": 0.0, "at_its_closest_bonds_before_and_after": {"adsorbate N (which had bonds to 2 H and 1 N)": [-0.69, -0.81], "surface Ta (which had 3 N among its neighbours)": [0.79, 0.94]}}, "dipole_of_the_free_adsorbate_debye": 1.91, "work_function_clean_and_covered_eV": [5.23, 3.65], "d_band_centre_of_the_clean_site_from_the_fermi_level_eV": {"Ta": 1.42}, "vibrations": {"about": "Harmonic and unscaled. The slab is fixed. Modes against the surface are rough, and those under 100 cm⁻¹ aren't listed.", "free_per_cm": [3555, 3549, 3451, 3439, 1686, 1671, 1332, 1302, 1119, 990, 799, 427], "adsorbed_per_cm": [3450, 3446, 3355, 3350, 1601, 1584, 1353, 1186, 1100, 1069, 905, 487, 478, 389, 324, 172, 135, 110], "change_of_zero_point_energy_on_adsorption_eV": 0.07}, "other_relaxed_structures": [{"binding": "1 of its N is bonded to 1 Ta of the surface; 1 of its N is bonded to 2 Ta of the surface.", "closest_bonds": ["adsorbate N (which had bonds to 2 H and 1 N) to surface Ta (which had 3 N among its neighbours), 2.28 Å", "adsorbate N (which had bonds to 2 H and 1 N) to surface Ta (which had 3 N among its neighbours), 2.40 Å"], "energy_from_the_same_zero_eV": -2.01}], "structure": {"about": "In Å, from the slab's nearest atom, with z along the outward normal.", "cell_ang": [[10.15, 0.0, 0.0], [-5.075, 8.79, 0.0], [0.0, 0.0, 26.0]], "adsorbate": ["N 0.16 -0.71 2.18", "N -0.19 -2.14 2.18", "H -0.41 -0.21 2.87", "H 1.14 -0.63 2.44", "H -1.17 -2.22 2.45", "H 0.37 -2.65 2.87"], "nearest_atoms_of_the_slab": ["Ta 0.00 0.00 0.00", "Ta 0.00 -2.93 0.01", "Ta -2.59 -1.47 -0.09", "Ta 2.60 -1.48 -0.10", "Ta 2.56 1.47 -0.07", "Ta -2.56 -4.41 -0.07", "N 0.85 -1.47 -1.52", "Ta -2.55 1.46 -0.07", "Ta 2.55 -4.39 -0.06", "N -1.69 -2.93 -1.52"]}}, "as_the_other_functionals_relaxed_it": {"rev-vdW-DF2": {"lattice_longer_by_percent": 0.3, "bond_from_its_N_to_Ta_ang": 2.31}, "vdW-DF2": {"lattice_longer_by_percent": 2.7, "bond_from_its_N_to_Ta_ang": 2.38}, "RPBE": {"lattice_longer_by_percent": 1.2, "bond_from_its_N_to_Ta_ang": 2.36}}, "orbital_levels_from_the_vacuum_eV": {"about": "An empty level within 1.2 eV of the vacuum is left out.", "r²SCAN+rVV10": {"free_adsorbate": {"highest_filled": -6.03}}}, "runs_below": "They are those on the slab with its adsorbate, and any that ran out of memory. The references' had like inputs, and are left out with their warnings. The first steps were stopped after six on purpose, which the DFT code can call a failure.", "run_times": ["relaxations with a learned potential, and not DFT (90 atoms): 14 s on one shared H100.", "search for poses with the learned potential PET-MAD-S 1.6.0 and D3 (90 atoms): 796 s on 16 vCPUs (Intel Xeon).", "r²SCAN+rVV10 first steps from several poses in the DFT code, 3 runs (90 atoms): 900 to 2,816 s each on 8 vCPUs (Intel Xeon).", "r²SCAN+rVV10 relaxation, 3 runs (90 atoms): 145 to 390 s each on 8 vCPUs (AMD EPYC, Intel Xeon).", "r²SCAN+rVV10 forces at displaced structures, for vibrations, in the DFT code (90 atoms): 4,094 s on 8 vCPUs (Intel Xeon).", "run in the DFT code that needed more memory, 2 runs: 405 to 546 s each on 8 vCPUs (AMD EPYC).", "r²SCAN+rVV10 single point (90 atoms): 544 s on 16 vCPUs (AMD EPYC).", "r²SCAN+rVV10 single point, 2 runs (90 atoms): 432 to 788 s each on 8 vCPUs (AMD EPYC, Intel Xeon).", "rev-vdW-DF2 relaxation, 2 runs (90 atoms): 118 to 122 s each on 8 vCPUs (AMD EPYC).", "rev-vdW-DF2 single point, 2 runs (90 atoms): 214 to 232 s each on 8 vCPUs (Intel Xeon).", "vdW-DF2 relaxation, 2 runs (90 atoms): 341 to 481 s each on 8 vCPUs (Intel Xeon).", "vdW-DF2 single point, 2 runs (90 atoms): 162 to 179 s each on 8 vCPUs (AMD EPYC, Intel Xeon).", "RPBE relaxation, 2 runs (90 atoms): 115 to 272 s each on 8 vCPUs (AMD EPYC, Intel Xeon).", "RPBE single point, 2 runs (90 atoms): 146 to 383 s each on 8 vCPUs (AMD EPYC, Intel Xeon)."]}